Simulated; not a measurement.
{"material": "NbAl₃ on 4H-SiC(000-1)", "family": "contacts to silicon carbide", "design": {"semiconductor": "4H-SiC", "face": "(000-1)", "contact": "NbAl3"}, "name": "NbAl₃ on 4H-SiC(000-1)", "semiconductor": "4H-SiC", "semiconductor_face": "(000-1)", "contact": "NbAl3", "contact_structure": "D0₂₂", "contact_space_group": "I4/mmm", "spin": "none, so any magnetic order is left out", "terminating_element": null, "segregated_element": null, "method": "Periodic cells of alternating semiconductor and contact, each with two interfaces and its own orientation of the contact, which takes the strain. The learned potential PET-MAD chose each cell's endings and arrangement. Our DFT code then relaxed all but the semiconductor's middle in r²SCAN (PAW, 480 eV). A barrier joins r²SCAN's Fermi level to the bulk's HSE06 band edges through the electrostatic potential in that middle, with spin–orbit coupling in the valence edge. It is the named face's, and the interface energy is the mean of that face's and the opposite one's. The interface energy is against the bulk semiconductor and the strained contact, whose strain energy is the learned potential's, at the chemical potentials given, which are in the middle of any range that is left free, and against the pure element for any added atoms. That with no reservoir has each cell at the potentials that favour it least, of those that the two crystals allow. A relaxation has settled once its forces are under 0.12 eV/Å and the next step promises under 0.03 eV, or once they are under 0.35 eV/Å and two steps have gained under 0.03 eV.", "check_against_measurements": {"summary": "This method failed its comparison with measurements on such contacts. Against 8 published barriers of cleanly laid or reacted contacts on bare 6H-SiC, it was 0.39 eV off (root mean square), and 0.18 eV too high on average. Seven more, on oxygen-covered 3C-SiC, were 0.71 eV too low. Over all 15, the difference between two contacts was 0.51 eV off, which is worse than the 0.41 eV of predicting none, and had the right sign in only 12 of 23 pairs that differ by 0.2 eV or more. Most compounds, and interface energies, are unchecked. The calculated gaps are 0.11 to 0.14 eV under the measured ones in Hara's thesis (Kyoto University). So these values are this method's, and aren't known to be a real contact's.", "properties": {}}, "notes": ["with one cell, the barrier is that of the arrangement found, and another search could give a different one", "on this polar face the barrier is rough, as the potential's slope in the semiconductor's middle is followed in a straight line to the face", "every interface is clean and at 0 K; the search lets the outer 3 to 4 Å of each crystal mix, which for a reactive metal can take up most or all of the contact, as that may be only 11 Å thick", "the search is short and can miss the lowest arrangement, and the barriers have no image lowering or band bending", "the k-mesh is shifted to leave out the zone's centre, so states at a band's very edge aren't sampled; a negative barrier means that the Fermi level lies in the band, and its size is rough", "VASP supplied the band edges' small steps from the k-mesh to the true extrema, and the spin–orbit shift", "the search could add or remove outer atoms, so the element that meets the contact needn't be the one that usually ends this face"], "electron_barrier_eV": 2.17, "hole_barrier_eV": 0.97, "hse06_band_gap_eV": 3.14, "interface_energy_J_per_m2": 1.76, "interface_energy_with_no_reservoir_J_per_m2": 2.08, "values_are": "means over the cells", "cells_without_a_result": 0, "barrier_standard_error_eV": 0.27, "barrier_standard_error_is": "from the 0.27 eV by which such a contact's cells usually scatter", "chemical_potentials_against_the_elements_eV": {"Si": -0.36, "C": -0.36, "Nb": -0.96, "Al": -0.32}, "cells": [{"contact_face": "(001)", "contact_strains_percent": [2.1, -1.8], "area_angstrom2": 73.7, "formula": "C81Al53Nb15Si82", "electron_barrier_eV": 2.17, "hole_barrier_eV": 0.97, "interface_energy_J_per_m2": 1.76, "rough_electron_barrier_at_the_opposite_face_eV": 1.51, "k_mesh": [6, 2, 1], "largest_force_eV_per_angstrom": 0.093, "relaxation_settled": true, "thickest_mixed_layer_angstrom": 0.1, "contact_atoms": 68, "contact_atoms_over_3.6_angstrom_from_the_semiconductors": 46, "structure_from_the_learned_potential": {"lattice_angstrom": [[4.614, 2.664, 0.0], [-9.227, 10.655, 0.0], [-3.031, 3.238, 37.924]], "species": ["Nb", "Nb", "Al", "Al", "Nb", "Al", "Al", "Al", "Nb", "Nb", "Si", "Al", "Al", "Al", "Al", "Al", "Al", "Al", "Al", "Al", "Si", "Si", "Si", "Si", "Si", "Si", "Si", "Si", "Si", "C", "C", "C", "C", "C", "C", "C", "C", "C", "Si", "Si", "Si", "Si", "Si", "Si", "Si", "Si", "Si", "C", "C", "C", "C", "C", "C", "C", "C", "C", "Si", "Si", "Si", "Si", "Si", "Si", "Si", "Si", "Si", "C", "C", "C", "C", "C", "C", "C", "C", "C", "Si", "Si", "Si", "Si", "Si", "Si", "Si", "Si", "Si", "C", "C", "C", "C", "C", "C", "C", "C", "C", "Si", "Si", "Si", "Si", "Si", "Si", "Si", "Si", "Si", "C", "C", "C", "C", "C", "C", "C", "C", "C", "Si", "Si", "Si", "Si", "Si", "Si", "Si", "Si", "Si", "C", "C", "C", "C", "C", "C", "C", "C", "C", "Si", "Si", "Si", "Si", "Si", "Si", "Si", "Si", "Si", "C", "C", "C", "C", "C", "C", "C", "C", "C", "Si", "Si", "Si", "Si", "Si", "Si", "Si", "Si", "Si", "C", "C", "C", "C", "C", "C", "C", "C", "C", "Si", "Si", "Si", "Si", "Si", "Si", "Si", "Si", "Si", "C", "C", "C", "C", "C", "C", "C", "C", "C", "Al", "Al", "Al", "Al", "Al", "Al", "Al", "Al", "Al", "Nb", "Nb", "Nb", "Al", "Al", "Al", "Al", "Al", "Nb", "Nb", "Al", "Al", "Al", "Al", "Al", "Al", "Al", "Al", "Al", "Al", "Al", "Al", "Al", "Al", "Al", "Nb", "Nb", "Nb", "Nb", "Nb", "Al", "Al", "Al", "Al", "Al", "Al", "Al", "Al", "Al", "Al"], "cartesian_positions_angstrom": [[-1.604, 5.626, -14.927], [-5.287, 6.692, -14.924], [-2.985, 8.028, -14.902], [3.499, 2.166, -14.904], [-4.374, 10.44, -14.909], [-0.238, 3.24, -14.892], [-6.678, 9.104, -14.884], [0.707, 6.949, -14.898], [1.165, 0.878, -14.894], [2.102, 4.527, -14.874], [1.598, 2.692, -12.908], [-1.205, 7.523, -12.869], [0.236, 5.116, -12.876], [-4.772, 8.527, -12.869], [-6.217, 10.961, -12.871], [-2.523, 9.955, -12.859], [-3.45, 6.091, -12.855], [-3.903, 12.31, -12.828], [-2.046, 3.754, -12.83], [-0.679, 1.351, -12.812], [1.533, 2.671, -10.438], [-9.216, 10.655, -10.427], [-1.526, 2.692, -10.422], [-3.076, 5.343, -10.403], [-3.046, 10.648, -10.402], [-6.15, 10.656, -10.398], [-1.529, 7.985, -10.393], [-4.616, 8.019, -10.392], [0.011, 5.322, -10.396], [3.07, 3.555, -9.806], [1.536, 0.904, -9.793], [-4.604, 11.538, -9.776], [0.013, 3.544, -9.775], [-4.618, 6.233, -9.765], [-3.077, 3.563, -9.762], [-1.529, 6.205, -9.762], [-3.065, 8.871, -9.751], [-6.156, 8.895, -9.746], [3.072, 3.554, -7.888], [1.532, 0.894, -7.882], [0.002, 3.549, -7.877], [-4.61, 11.544, -7.876], [-3.074, 3.556, -7.87], [-4.614, 6.223, -7.867], [-1.536, 6.214, -7.866], [-3.071, 8.881, -7.863], [-6.153, 8.886, -7.862], [-6.154, 12.434, -7.268], [1.538, 4.439, -7.261], [-0.004, 1.775, -7.261], [0.0, 7.108, -7.253], [-7.693, 9.777, -7.254], [-1.534, 4.438, -7.252], [-4.612, 9.771, -7.25], [-3.073, 7.103, -7.248], [-6.151, 7.11, -7.245], [-0.0, 1.777, -5.357], [-7.69, 9.772, -5.354], [-6.152, 12.434, -5.359], [-6.151, 7.105, -5.35], [-4.612, 9.77, -5.352], [0.001, 7.105, -5.353], [-3.075, 7.103, -5.351], [1.54, 4.44, -5.357], [-1.536, 4.44, -5.353], [1.538, 0.891, -4.726], [-6.152, 8.882, -4.722], [-4.614, 11.546, -4.725], [-4.613, 6.216, -4.721], [-3.075, 8.879, -4.721], [-3.075, 3.551, -4.724], [-1.536, 6.216, -4.722], [3.077, 3.553, -4.726], [0.001, 3.552, -4.725], [1.538, 0.888, -2.832], [-6.152, 8.879, -2.832], [-4.614, 11.543, -2.832], [-4.614, 6.215, -2.832], [-3.076, 8.879, -2.832], [-3.076, 3.552, -2.832], [-1.538, 6.215, -2.832], [3.076, 3.552, -2.832], [0.0, 3.552, -2.832], [-6.152, 10.655, -2.209], [-4.614, 7.991, -2.209], [-3.076, 10.655, -2.209], [-3.076, 5.327, -2.209], [-1.538, 7.991, -2.209], [-1.538, 2.664, -2.209], [0.0, 5.327, -2.209], [0.0, 0.0, -2.209], [1.538, 2.664, -2.209], [-6.152, 10.655, -0.315], [-4.614, 7.991, -0.315], [-3.076, 10.655, -0.315], [-3.076, 5.327, -0.315], [-1.538, 7.991, -0.315], [-1.538, 2.664, -0.315], [0.0, 5.327, -0.315], [0.0, 0.0, -0.315], [1.538, 2.664, -0.315], [1.538, 0.888, 0.315], [-6.152, 8.879, 0.315], [-4.614, 11.543, 0.315], [-4.614, 6.215, 0.315], [-3.076, 8.879, 0.315], [-3.076, 3.552, 0.315], [-1.538, 6.215, 0.315], [3.076, 3.552, 0.315], [0.0, 3.552, 0.315], [1.538, 0.888, 2.203], [-6.152, 8.879, 2.203], [-4.614, 11.543, 2.203], [-4.614, 6.215, 2.203], [-3.076, 8.879, 2.203], [-3.076, 3.552, 2.203], [-1.538, 6.215, 2.203], [3.076, 3.552, 2.203], [0.0, 3.552, 2.203], [0.0, 1.776, 2.826], [-7.69, 9.767, 2.826], [-6.152, 12.431, 2.826], [-6.152, 7.103, 2.826], [-4.614, 9.767, 2.826], [0.0, 7.103, 2.826], [-3.076, 7.103, 2.826], [1.538, 4.44, 2.826], [-1.538, 4.44, 2.826], [-0.004, 1.775, 4.728], [-7.689, 9.77, 4.722], [-6.152, 12.433, 4.727], [-6.149, 7.104, 4.721], [-4.612, 9.768, 4.721], [0.003, 7.101, 4.727], [-3.073, 7.102, 4.722], [1.534, 4.437, 4.732], [-1.539, 4.436, 4.728], [1.536, 0.891, 5.352], [-6.151, 8.88, 5.344], [-4.612, 11.543, 5.348], [-4.612, 6.215, 5.349], [-3.073, 8.877, 5.345], [-3.075, 3.548, 5.364], [-1.536, 6.212, 5.352], [3.073, 3.552, 5.365], [-0.005, 3.547, 5.363], [-6.152, 8.882, 7.236], [-3.071, 8.873, 7.237], [-4.612, 11.537, 7.241], [-4.614, 6.217, 7.243], [1.534, 0.889, 7.247], [-1.535, 6.208, 7.248], [-0.009, 3.544, 7.265], [3.072, 3.55, 7.268], [-3.076, 3.545, 7.267], [-3.07, 10.646, 7.846], [-6.156, 10.658, 7.851], [-4.615, 7.999, 7.853], [-1.532, 7.984, 7.857], [-3.08, 5.33, 7.864], [-4.611, 13.308, 7.866], [-0.002, 5.318, 7.876], [1.531, 2.662, 7.879], [-1.543, 2.657, 7.911], [-3.058, 10.633, 9.749], [-6.158, 10.662, 9.756], [-4.618, 8.018, 9.758], [-1.525, 7.983, 9.762], [-3.086, 5.354, 9.769], [-9.209, 10.627, 9.772], [-0.004, 5.32, 9.786], [1.532, 2.66, 9.788], [-1.541, 2.656, 9.848], [-6.171, 8.895, 10.357], [-4.602, 11.498, 10.361], [-3.057, 8.859, 10.362], [-4.627, 6.253, 10.366], [-1.537, 6.208, 10.376], [1.536, 0.888, 10.378], [1.511, 6.238, 10.396], [3.096, 3.514, 10.399], [0.002, 3.55, 10.429], [-4.412, 11.087, 12.321], [-3.272, 3.98, 12.327], [-4.866, 6.632, 12.326], [3.245, 3.053, 12.325], [-6.379, 9.151, 12.345], [-2.892, 8.562, 12.349], [-1.437, 6.053, 12.384], [1.399, 1.022, 12.384], [0.007, 3.553, 12.433], [-4.634, 8.868, 14.392], [-8.348, 9.959, 14.414], [-0.906, 7.77, 14.422], [-2.323, 10.191, 14.422], [-3.226, 6.467, 14.431], [-0.576, 1.689, 14.459], [-6.037, 11.268, 14.434], [0.55, 5.392, 14.476], [-1.787, 4.142, 14.499], [1.763, 2.943, 14.503], [-3.671, 4.625, 16.592], [-0.012, 3.543, 16.627], [-6.478, 9.404, 16.563], [-2.781, 8.329, 16.563], [3.643, 2.459, 16.589], [-1.365, 5.953, 16.602], [2.296, 4.874, 16.613], [-4.169, 10.734, 16.563], [-5.093, 6.998, 16.563], [1.334, 1.129, 16.6], [-0.932, 7.807, 18.712], [-1.851, 4.083, 18.731], [-8.328, 9.927, 18.71], [-4.63, 8.867, 18.697], [1.822, 3.001, 18.735], [-2.32, 10.197, 18.708], [-3.24, 6.481, 18.726], [-0.486, 1.671, 18.745], [-6.018, 11.258, 18.719], [0.458, 5.417, 18.746], [-5.094, 7.002, 20.846], [-1.395, 5.946, 20.853], [1.359, 1.14, 20.851], [-4.164, 10.728, 20.838], [2.297, 4.88, 20.856], [-2.784, 8.331, 20.848], [-3.704, 4.615, 20.854], [3.671, 2.467, 20.852], [-6.475, 9.402, 20.837], [-0.016, 3.548, 20.862]]}, "structure_relaxed_in_r2scan": {"lattice_angstrom": [[4.614, 2.664, 0.0], [-9.227, 10.655, 0.0], [-3.025, 3.228, 38.006]], "species": ["Nb", "Nb", "Al", "Al", "Nb", "Al", "Al", "Al", "Nb", "Nb", "Si", "Al", "Al", "Al", "Al", "Al", "Al", "Al", "Al", "Al", "Si", "Si", "Si", "Si", "Si", "Si", "Si", "Si", "Si", "C", "C", "C", "C", "C", "C", "C", "C", "C", "Si", "Si", "Si", "Si", "Si", "Si", "Si", "Si", "Si", "C", "C", "C", "C", "C", "C", "C", "C", "C", "Si", "Si", "Si", "Si", "Si", "Si", "Si", "Si", "Si", "C", "C", "C", "C", "C", "C", "C", "C", "C", "Si", "Si", "Si", "Si", "Si", "Si", "Si", "Si", "Si", "C", "C", "C", "C", "C", "C", "C", "C", "C", "Si", "Si", "Si", "Si", "Si", "Si", "Si", "Si", "Si", "C", "C", "C", "C", "C", "C", "C", "C", "C", "Si", "Si", "Si", "Si", "Si", "Si", "Si", "Si", "Si", "C", "C", "C", "C", "C", "C", "C", "C", "C", "Si", "Si", "Si", "Si", "Si", "Si", "Si", "Si", "Si", "C", "C", "C", "C", "C", "C", "C", "C", "C", "Si", "Si", "Si", "Si", "Si", "Si", "Si", "Si", "Si", "C", "C", "C", "C", "C", "C", "C", "C", "C", "Si", "Si", "Si", "Si", "Si", "Si", "Si", "Si", "Si", "C", "C", "C", "C", "C", "C", "C", "C", "C", "Al", "Al", "Al", "Al", "Al", "Al", "Al", "Al", "Al", "Nb", "Nb", "Nb", "Al", "Al", "Al", "Al", "Al", "Nb", "Nb", "Al", "Al", "Al", "Al", "Al", "Al", "Al", "Al", "Al", "Al", "Al", "Al", "Al", "Al", "Al", "Nb", "Nb", "Nb", "Nb", "Nb", "Al", "Al", "Al", "Al", "Al", "Al", "Al", "Al", "Al", "Al"], "cartesian_positions_angstrom": [[-1.613, 5.637, -14.963], [-5.297, 6.702, -14.951], [-3.0, 8.049, -14.93], [3.489, 2.202, -14.99], [-4.392, 10.465, -14.955], [-0.262, 3.236, -14.947], [-6.688, 9.117, -14.923], [0.7, 6.959, -14.937], [1.161, 0.884, -14.951], [2.072, 4.544, -14.968], [1.58, 2.714, -12.921], [-1.22, 7.621, -12.868], [0.187, 5.141, -12.888], [-4.773, 8.458, -12.864], [-6.202, 10.94, -12.884], [-2.618, 10.048, -12.843], [-3.375, 6.044, -12.853], [-3.955, 12.407, -12.873], [-2.045, 3.677, -12.861], [-0.707, 1.377, -12.875], [1.527, 2.666, -10.436], [-9.202, 10.631, -10.435], [-1.541, 2.702, -10.44], [-3.097, 5.366, -10.395], [-3.036, 10.622, -10.392], [-6.152, 10.658, -10.406], [-1.53, 7.97, -10.38], [-4.62, 8.026, -10.381], [0.003, 5.316, -10.402], [3.076, 3.547, -9.83], [1.534, 0.901, -9.79], [-4.598, 11.525, -9.769], [0.004, 3.54, -9.778], [-4.631, 6.238, -9.745], [-3.089, 3.574, -9.769], [-1.534, 6.199, -9.75], [-3.063, 8.858, -9.732], [-6.16, 8.896, -9.74], [3.07, 3.548, -7.9], [1.529, 0.891, -7.887], [-0.002, 3.542, -7.884], [-4.605, 11.534, -7.872], [-3.081, 3.559, -7.875], [-4.619, 6.226, -7.857], [-1.536, 6.206, -7.864], [-3.071, 8.87, -7.852], [-6.155, 8.883, -7.86], [-6.154, 12.427, -7.272], [1.534, 4.438, -7.268], [-0.01, 1.77, -7.264], [-0.004, 7.107, -7.245], [-7.691, 9.775, -7.251], [-1.535, 4.431, -7.25], [-4.612, 9.763, -7.24], [-3.071, 7.095, -7.235], [-6.154, 7.108, -7.233], [-0.001, 1.774, -5.36], [-7.693, 9.77, -5.353], [-6.151, 12.433, -5.362], [-6.155, 7.106, -5.344], [-4.611, 9.766, -5.347], [-0.001, 7.104, -5.348], [-3.075, 7.097, -5.344], [1.538, 4.436, -5.362], [-1.54, 4.434, -5.354], [1.539, 0.89, -4.729], [-6.154, 8.883, -4.722], [-4.616, 11.544, -4.725], [-4.618, 6.216, -4.719], [-3.076, 8.874, -4.719], [-3.078, 3.546, -4.725], [-1.535, 6.21, -4.722], [3.076, 3.553, -4.729], [-0.001, 3.55, -4.728], [1.538, 0.888, -2.832], [-6.152, 8.879, -2.832], [-4.614, 11.543, -2.832], [-4.614, 6.215, -2.832], [-3.076, 8.879, -2.832], [-3.076, 3.552, -2.832], [-1.538, 6.215, -2.832], [3.076, 3.552, -2.832], [0.0, 3.552, -2.832], [-6.152, 10.655, -2.209], [-4.614, 7.991, -2.209], [-3.076, 10.655, -2.209], [-3.076, 5.327, -2.209], [-1.538, 7.991, -2.209], [-1.538, 2.664, -2.209], [0.0, 5.327, -2.209], [0.0, 0.0, -2.209], [1.538, 2.664, -2.209], [-6.152, 10.655, -0.315], [-4.614, 7.991, -0.315], [-3.076, 10.655, -0.315], [-3.076, 5.327, -0.315], [-1.538, 7.991, -0.315], [-1.538, 2.664, -0.315], [0.0, 5.327, -0.315], [0.0, 0.0, -0.315], [1.538, 2.664, -0.315], [1.538, 0.888, 0.315], [-6.152, 8.879, 0.315], [-4.614, 11.543, 0.315], [-4.614, 6.215, 0.315], [-3.076, 8.879, 0.315], [-3.076, 3.552, 0.315], [-1.538, 6.215, 0.315], [3.076, 3.552, 0.315], [0.0, 3.552, 0.315], [1.538, 0.888, 2.203], [-6.152, 8.879, 2.203], [-4.614, 11.543, 2.203], [-4.614, 6.215, 2.203], [-3.076, 8.879, 2.203], [-3.076, 3.552, 2.203], [-1.538, 6.215, 2.203], [3.076, 3.552, 2.203], [0.0, 3.552, 2.203], [0.0, 1.776, 2.826], [-7.69, 9.767, 2.826], [-6.152, 12.431, 2.826], [-6.152, 7.103, 2.826], [-4.614, 9.767, 2.826], [0.0, 7.103, 2.826], [-3.076, 7.103, 2.826], [1.538, 4.44, 2.826], [-1.538, 4.44, 2.826], [-0.002, 1.776, 4.724], [-7.689, 9.77, 4.721], [-6.15, 12.433, 4.724], [-6.15, 7.105, 4.72], [-4.611, 9.767, 4.72], [0.003, 7.102, 4.725], [-3.075, 7.101, 4.721], [1.537, 4.439, 4.728], [-1.536, 4.439, 4.725], [1.538, 0.891, 5.35], [-6.151, 8.882, 5.344], [-4.612, 11.542, 5.347], [-4.614, 6.216, 5.349], [-3.072, 8.876, 5.345], [-3.072, 3.551, 5.359], [-1.536, 6.215, 5.351], [3.075, 3.554, 5.359], [-0.001, 3.549, 5.358], [-6.151, 8.884, 7.233], [-3.067, 8.878, 7.234], [-4.612, 11.539, 7.238], [-4.612, 6.222, 7.239], [1.538, 0.892, 7.242], [-1.535, 6.211, 7.243], [-0.004, 3.549, 7.253], [3.08, 3.552, 7.256], [-3.077, 3.55, 7.257], [-3.069, 10.65, 7.848], [-6.155, 10.66, 7.854], [-4.612, 8.004, 7.85], [-1.528, 7.986, 7.854], [-3.08, 5.335, 7.865], [-4.606, 13.309, 7.865], [-0.001, 5.322, 7.87], [1.538, 2.669, 7.866], [-1.54, 2.662, 7.892], [-3.059, 10.64, 9.745], [-6.155, 10.666, 9.753], [-4.617, 8.016, 9.748], [-1.525, 7.983, 9.754], [-3.081, 5.355, 9.764], [-9.207, 10.635, 9.766], [-0.005, 5.322, 9.773], [1.531, 2.663, 9.77], [-1.531, 2.664, 9.812], [-6.167, 8.9, 10.358], [-4.6, 11.505, 10.365], [-3.054, 8.861, 10.358], [-4.625, 6.255, 10.366], [-1.534, 6.209, 10.383], [1.538, 0.897, 10.381], [1.519, 6.234, 10.367], [3.097, 3.528, 10.373], [0.007, 3.555, 10.414], [-4.366, 11.166, 12.307], [-3.153, 3.89, 12.291], [-4.92, 6.561, 12.306], [3.142, 3.143, 12.295], [-6.304, 9.172, 12.324], [-2.979, 8.566, 12.325], [-1.407, 6.101, 12.368], [1.377, 0.986, 12.366], [0.002, 3.562, 12.406], [-4.64, 8.87, 14.421], [-8.328, 9.95, 14.442], [-0.961, 7.8, 14.446], [-2.336, 10.206, 14.356], [-3.257, 6.462, 14.385], [-0.547, 1.675, 14.461], [-6.024, 11.278, 14.384], [0.502, 5.424, 14.469], [-1.808, 4.129, 14.495], [1.766, 2.963, 14.496], [-3.689, 4.626, 16.588], [-0.022, 3.544, 16.614], [-6.471, 9.404, 16.581], [-2.81, 8.342, 16.579], [3.64, 2.466, 16.594], [-1.397, 5.96, 16.599], [2.284, 4.877, 16.6], [-4.17, 10.752, 16.577], [-5.111, 6.995, 16.574], [1.346, 1.131, 16.601], [-0.943, 7.815, 18.712], [-1.869, 4.078, 18.723], [-8.332, 9.934, 18.729], [-4.64, 8.873, 18.719], [1.822, 3.011, 18.728], [-2.334, 10.205, 18.738], [-3.249, 6.484, 18.748], [-0.483, 1.676, 18.765], [-6.025, 11.264, 18.751], [0.433, 5.414, 18.758], [-5.102, 7.004, 20.873], [-1.406, 5.947, 20.872], [1.356, 1.142, 20.894], [-4.176, 10.74, 20.89], [2.286, 4.882, 20.874], [-2.792, 8.344, 20.88], [-3.718, 4.614, 20.87], [3.66, 2.481, 20.891], [-6.478, 9.401, 20.886], [-0.022, 3.542, 20.887]]}}], "notes_on_the_results": {"notes": ["the search could add or remove atoms at the chemical potentials given, as if from a reservoir, and the interface energy includes what that gained; had the two crystals been their only source, with pure elements left over, the same cells would give 2.08 J/m², or less if those elements reacted in turn"]}, "run_times": ["structure search with the learned potential PET-MAD, 2 runs (136 to 231 atoms): 520 to 793 s each on 16 vCPUs (Intel Xeon).", "r²SCAN relaxation in our DFT code (231 atoms): 432 s on 16 vCPUs (Intel Xeon).", "r²SCAN single point in our DFT code (231 atoms): 818 s on 16 vCPUs (Intel Xeon)."]}